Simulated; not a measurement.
{"formula": "Sr2OSe", "space_group": "P4/nmm", "property": "band gap", "method": {"name": "HSE06, without phonons or spin–orbit coupling, but for the values that name the coupling", "program": "dft", "known_error": "In our tests on 150 semiconductors to which it gave 1 to 4 eV, HSE06 missed the measured gap by 0.3 eV on average, and was up to about 1 eV too narrow in ionic ones."}, "notes": ["In our tests on 16 gaps under 4 eV, HSE06 with the coupling was 0.2 eV narrower than measured on average, and it can be 1 eV narrower in an ionic crystal."], "values": {"band_gap_eV": 3.42, "gap_type": "direct", "valence_top_at": "Γ", "conduction_bottom_at": "Γ", "least_direct_gap_eV": 3.42, "band_gap_with_spin_orbit_eV": 3.36}, "structure": {"origin_choice": 2, "cell": {"a": 4.622, "c": 9.151}, "sites": [["Sr", "2a", 0.75, 0.25, 0], ["Sr", "2c", 0.25, 0.25, 0.3432], ["O", "2c", 0.25, 0.25, 0.0884], ["Se", "2c", 0.25, 0.25, 0.6902]], "relaxed_in": "r²SCAN+rVV10", "starting_structure": "a calculated one from the Alexandria database"}, "ground_state": {"method": "r²SCAN+rVV10", "program": "dft", "energy_above_hull_meV_per_atom": 71, "band_gap_eV": 2.82, "magnetic_order": "none"}, "notes_on_the_results": {"notes": ["The gap with spin–orbit coupling is HSE06's, less the 0.06 eV that the coupling takes from the gap in r²SCAN on this structure."]}, "run_times": {"this_property": ["HSE06 single point with band energies (8 atoms, 75 k-points, bands at 4 k-points): 26 s on 16 vCPUs (AMD EPYC).", "r²SCAN single point, 2 runs (8 atoms): 9 s (75 k-points) and 15 s (192 k-points) on 4 vCPUs (AMD EPYC).", "r²SCAN single point with band energies, 2 runs (8 atoms, 75 k-points): 8 s (bands at 10 k-points) and 12 s (bands at 59 k-points) on 4 vCPUs (AMD EPYC).", "r²SCAN+SOC single point with band energies (8 atoms, 75 k-points, with a search for the band edges over many further k-points): 10 s on 16 vCPUs (AMD EPYC).", "Together these used 13 vCPU-minutes.", "Of these, the runs added for a study of the band edges with spin–orbit coupling (methods run: r²SCAN, r²SCAN+SOC) used 5.6 vCPU-minutes.", "A calculation may also rest on runs that weren't added for it."]}}